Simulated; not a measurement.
{"formula": "MgV4Ru5", "space_group": "P4/mmm", "property": "magnetocrystalline anisotropy and orbital moments", "method": {"name": "r²SCAN with spin–orbit coupling, in the projected form, by second variation, summed by tetrahedra", "program": "dft", "known_error": "On 20 ferromagnetic metals in our tests, given their measured structures and orders, it had the measured easy direction for 16 and the anisotropy constant within a factor of two for 10, but another order can reverse its sign. r²SCAN has no unique form for spins that can tilt. On 60 random magnets with small cells, in the DFT code but with smearing, older PAW data and coarser k-meshes, the spin–orbit part in its multicollinear form, which we trust less, differed from the projected form's by a median of 21%, and had the other sign for 6. In the projected form, second variation came within 10% of self-consistent runs for 56 of the 58 of those that had both."}, "notes": ["The anisotropy is for 0 K, and includes the dipolar energy. We haven't tested the orbital moments against measurements.", "An element's sites are numbered as they come in the structure."], "caution": "The crystal's structure or ground state is in some doubt; see the notes after the results.", "values": {"anisotropy_constant_MJ_per_m3": 0.072, "anisotropy_energy_meV_per_magnetic_atom": 0.015, "easy_axis": "c", "direction_is_clear_of_the_k_point_error": true, "spin_magnetisation_T": 0.12, "orbital_moments_μB": {"spins along c": {"V1": -0.005, "Ru1": 0.007, "Ru2": 0.006, "Ru3": 0.009}, "spins along a": {"V1": -0.004, "Ru1": 0.007, "Ru2": 0.007, "Ru3": 0.008}}}, "structure": {"cell": {"a": 2.994, "c": 15.288}, "sites": [["Mg", "1a", 0, 0, 0], ["V", "2g", 0, 0, 0.2006], ["V", "2g", 0, 0, 0.4011], ["Ru", "1d", 0.5, 0.5, 0.5], ["Ru", "2h", 0.5, 0.5, 0.1159], ["Ru", "2h", 0.5, 0.5, 0.3067]], "relaxed_in": "r²SCAN", "starting_structure": "a calculated one from the Alexandria database"}, "ground_state": {"method": "r²SCAN", "program": "dft", "energy_above_hull_meV_per_atom": 7, "magnetic_order": "ferromagnetic", "kind_of_order_is_decided_in_this_method": false}, "notes_on_the_results": {"notes": ["Spin–orbit coupling is added to the collinear state by second variation. In r²SCAN the spin moments within atomic spheres are V1 0.32, V2 0.57, Ru1 −0.07, Ru2 −0.11, Ru3 −0.12 μB.", "The easy axis is c. Spins at right angles to it, along a, cost 0.0154 meV per magnetic atom more, so K = 0.072 MJ/m³, to within about 0.017 from the k-points and how they are summed.", "In meV per magnetic atom, the energy along a less that along c is made of +0.0220 from spin–orbit coupling in second variation with smearing, −0.0057 from removing the smearing and −0.0009 from the dipolar fields between the atoms (without a sample's shape). Half the change in each element's spin–orbit energy is Mg +0.0001, V −0.0025, Ru +0.0245. That splits what two elements cause together equally between them, and would add up to the first part if second order were exact.", "Orbital moments are means over a site's atoms, projected on orthogonalised (Löwdin) atomic orbitals, in second variation, and positive where parallel to the atom's spin.", "The anisotropy field 2|K|/M would be 1.51 T and the hardness 2.50, but no field, magnetic hardness or energy product is given as a value where μ₀M is under 0.2 T.", "The dipolar part is summed over the spin density of the run without spin–orbit coupling. It leaves out each atom's field on itself, taking an atom to be all the points that lie nearest to it. With touching spheres as the atoms, it would be −0.0008 meV per magnetic atom, in place of −0.0009.", "In its projected form, r²SCAN sees the spin density only along the direction that is being tested, so a tilt of the spins away from that direction has no exchange field.", "The finest k-mesh has 4,056 points. The directions' energies are summed on it by tetrahedra, which have no smearing but converge more slowly with the k-mesh. The density, the spin and orbital moments and the elements' shares have a Gaussian smearing of 0.1 eV. The PAW data and the cutoff, of 495 eV, are the defaults of the DFT code.", "The remaining notes are on the crystal's structure and ground state.", "The magnetic order is undecided, since the lowest states are too close to rank with confidence. DFT often gives a metal weak moments that the real one lacks, so this one's may not be real."]}, "run_times": {"this_property": ["r²SCAN single point (10 atoms, 507 k-points, spin-polarised): 33 s on 4 vCPUs (Intel Xeon).", "NumPy and SciPy, dipolar sum over the spin density: 5 s on 4 vCPUs (Intel Xeon).", "r²SCAN single point with force-theorem magnetic anisotropy, continued from the converged state (10 atoms, 507 k-points, 4,056-point k-mesh for the non-self-consistent bands, spin-polarised): 4.9 min on 4 vCPUs (Intel Xeon).", "Together these used 22 vCPU-minutes."]}}